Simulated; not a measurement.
{"formula": "Sc7HfZr4", "space_group": "P2/m", "property": "Bader charges", "method": {"name": "r²SCAN, with Bader's analysis of the density", "program": "our DFT code", "known_error": "In our tests on over 100 crystals, our DFT code's and VASP's mean charges of an element differed by 0.01 e in the median, and by about 0.3 e at most, in perchlorates, where our DFT code's match a calculation with all the electrons."}, "notes": ["Sites are numbered by element in the order of the structure's list, and are given only where an element's atoms differ by 0.05 e or more.", "A Bader charge is not an oxidation state: in a salt it's usually smaller, and in an alloy it also counts how the atoms share the space.", "Our own script averages the atoms' charges, and gives any maximum of the density on a bond between two like atoms of a non-metal or metalloid to those atoms.", "Electrons between the atoms, as in an electride, count as an atom's unless the density has a maximum there.", "The values leave out spin–orbit coupling."], "caution": "The crystal's structure or ground state is in some doubt; see the notes after the results.", "structure": {"cell": {"a": 6.384, "b": 5.026, "c": 9.338, "beta": 109.84}, "sites": [["Sc", "1a", 0, 0, 0], ["Sc", "2m", 0.0856, 0, 0.6686], ["Sc", "2n", 0.1714, 0.5, 0.8442], ["Sc", "2n", 0.2607, 0.5, 0.4958], ["Hf", "1d", 0.5, 0, 0], ["Zr", "2m", 0.4167, 0, 0.3288], ["Zr", "2n", 0.3407, 0.5, 0.1699]], "relaxed_in": "r²SCAN", "starting_structure": "a calculated one from the Alexandria database"}, "values": {"mean_charges_e": {"Sc": 0.82, "Hf": -0.87, "Zr": -1.22}, "charges_of_unlike_sites_e": {"Sc1": 1.26, "Sc2": 0.45, "Sc3": 0.65, "Sc4": 1.16, "Zr1": -1.25, "Zr2": -1.19}, "mean_basin_volumes_Å3": {"Sc": 17.0, "Hf": 30.9, "Zr": 32.9}}, "ground_state": {"method": "r²SCAN", "program": "our DFT code", "energy_above_hull_meV_per_atom": 50, "magnetic_order": "antiferromagnetic", "kind_of_order_is_decided_in_this_method": false}, "notes_on_the_results": {"notes": ["The remaining notes are on the crystal's structure and ground state.", "The crystal's relaxation moved far from the starting structure.", "The crystal's relaxation began in space group P-1 with 12 atoms in the primitive cell, and ended within 0.03 Å of the higher symmetry of space group P2/m.", "The magnetic order is undecided, since the lowest states are too close to rank with confidence. DFT often gives a metal weak moments that the real one lacks, so this one's may not be real."]}, "run_times": {"this_property": ["Our DFT code, r²SCAN single point with Bader charges (24 atoms, 192 k-points, spin-polarised): 5.0 min on 16 vCPUs (AMD EPYC)."]}}